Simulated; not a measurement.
{"formula": "SrPt2", "space_group": "Fd-3m", "property": "electron–phonon coupling and superconductivity", "method": {"name": "Harmonic phonons and their coupling to the electrons by linear response in r²SCAN, without spin–orbit coupling, and then the isotropic Eliashberg equations, with an assumed μ* of 0.13, the conventional value (arXiv:cond-mat/9604124), which we take at the phonons' root mean square energy", "program": "dft", "known_error": "In our tests on 39 superconductors it gave 0.3 to 5.5 times the measured transition temperature, and typically 1.3 times, on 20 its λ was typically 1.5 times the value inferred from experiment, and a few metals that hardly superconduct, or don't, got transitions of up to 12 K."}, "notes": ["The mesh of phonons stands for a supercell 11 Å wide. The electrons' smearing of 0.4 eV, with which the phonons were calculated, can hide a weak charge-density wave. For the sums over the Fermi surface, the phonons and their coupling were interpolated onto a much denser mesh.", "Spin–orbit coupling is left out, which may matter with Pt.", "Our own script gets the gap at 0 K, which is Δ and not 2Δ, from the isotropic transition by Mitrović's fit, the coherence length from that gap, and the penetration depth from λ and the plasma energy, as means over directions for a crystal without defects."], "caution": "Some of these results are doubtful; see the notes after them.", "values": {"electron_phonon_coupling_lambda": 0.54, "lambda_by_the_element_that_moves": {"Sr": 0.11, "Pt": 0.43}, "three_lowest_branches_share_of_lambda_percent": 28, "most_strongly_coupled_share_of_the_zone_that_gives_half_of_lambda_percent": 38, "superconducting_temperature_K": 1.2, "superconducting_temperature_at_other_mu_star_K": {"0.10": 1.9, "0.16": 0.67}, "superconducting_temperature_anisotropic_K": 1.5, "superconducting_temperature_by_mcmillans_formula_K": 1.3, "superconducting_temperature_by_allen_and_dynes_formula_K": 1.3, "superconducting_gap_meV": 0.18, "gap_spread_percent": 68, "london_penetration_depth_nm": 54, "coherence_length_nm": 350, "sommerfeld_coefficient_with_phonon_enhancement_mJ_per_K2_per_mol_of_formula_units": 7.8, "states_of_both_spins_at_fermi_level_per_eV_per_atom": 0.72, "plasma_energy_eV": 4.5, "root_mean_square_fermi_speed_1e6_m_per_s": 0.46, "coupling_weighted_logarithmic_mean_phonon_energy_meV": 11, "coupling_weighted_root_mean_square_phonon_energy_meV": 11, "lambda_times_mean_square_phonon_energy_meV2": 70, "phonon_energy_below_which_half_of_lambda_lies_meV": 11, "highest_phonon_energy_meV": 23}, "measured": ["Measured: superconducting temperature 0.7 K (C15)."], "structure": {"origin_choice": 2, "cell": {"a": 7.821}, "sites": [["Sr", "8a", 0.125, 0.125, 0.125], ["Pt", "16d", 0.5, 0.5, 0.5]], "relaxed_in": "r²SCAN", "starting_structure": "a calculated one from the Materials Project"}, "ground_state": {"method": "r²SCAN", "program": "dft", "energy_above_hull_meV_per_atom": 0, "magnetic_order": "none"}, "notes_on_the_results": {"notes": ["The density of states is averaged over much less than 0.1 eV, and a mean over that range differs from it.", "The anisotropic transition temperature is from equations that let the gap vary over the Fermi surface, and follow the density of states away from the Fermi level. At a quarter of that temperature, the middle 90% of the states at the Fermi level have gaps of 0.12 to 0.27 meV, a spread of 68% of their mean.", "With an eighth of the points on the mesh for the Fermi surface, λ comes out 5% lower, and the transition 0.2 K lower. The density of states on the mesh for the Fermi surface is 6% above the converged one, so λ is probably about as much too high. The figure that is given for the states at the Fermi level is the converged one, and not the mesh's. The phonons' own mesh wasn't refined."]}, "run_times": {"this_property": ["r²SCAN single point, 2 runs (6 atoms): 5 s (4×4×4 k-mesh) and 6 s (9×9×9 k-mesh) on 4 vCPUs (AMD EPYC).", "r²SCAN relaxation (6 atoms, 7×7×7 k-mesh, 2 steps): 6 s on 4 vCPUs (AMD EPYC).", "r²SCAN DFPT electron–phonon coupling with its ground state, Boltzmann resistivity and Eliashberg equations (6 atoms, 6×6×6 k-mesh, 2×2×2 q-mesh, 16×16×16 fine k- and q-mesh): 5.8 min on 16 vCPUs (AMD EPYC).", "Together these used 94 vCPU-minutes."]}}